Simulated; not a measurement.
{"formula": "Sr7Bi3O2", "space_group": "I4/mmm", "property": "phonon spectrum", "method": {"name": "harmonic phonons by finite displacements in r²SCAN+rVV10", "program": "The DFT code for the forces and phonopy 4.13 for the interpolation, with our own scripts for the force constants and sums", "known_error": "In our tests on crystals that r²SCAN makes metals without moments, the entropy at 298 K was typically 2% from the measured one and at worst 13% too low (13 crystals), the highest optical frequency at Γ, without any longitudinal shift, typically 4% and at worst 14% (14), and the zone's boundary wasn't tested."}, "notes": ["The force constants are from frozen waves at 10 distinct wavevectors, on a superlattice that is at least 14 Å across.", "The k-mesh stands for a supercell 43 Å across, and not the 48 or more that we aim at in a metal, to keep within our limits on one calculation's memory and time. The softest waves were calculated again with more k-points.", "The electrons are smeared by 0.15 eV, which weakens any anomaly that comes from the Fermi surface.", "The sums over the modes are given whether or not the crystal survives to each temperature, and leave out anharmonicity, thermal expansion and the electrons' part.", "The k-points can move a metal's low modes far: in our tests a denser mesh raised one by half in one metal, and made a large imaginary one real in another.", "An instability that the Fermi surface causes between the calculated wavevectors could be missed, as could a weak one to a uniform strain.", "The Debye temperature is that of a Debye spectrum with the same mean frequency, and can lie far from the usual one, which rests on the sound waves.", "The dispersion's lines are in the reciprocal axes of the conventional cell, and run from Γ up to the wave that doubles the primitive cell.", "Wavevectors q are in the reciprocal axes of the conventional cell.", "The vibrations are calculated without spin–orbit coupling, which can shift them with such heavy atoms."], "values": {"has_imaginary_modes": false, "highest_frequency_cm-1": 355, "optical_frequencies_at_gamma_cm-1": [39, 39, 55, 55, 56, 72, 83, 83, 85, 85, 85, 89, 89, 89, 91, 91, 91, 95, 103, 109, 109, 121, 155, 155, 162, 162, 166, 241, 276, 276, 278, 278, 280], "frequencies_at_zone_boundary_cm-1": {"q = (0, 0, 1)": [20, 20, 29, 30, 30, 33, 57, 57, 77, 82, 82, 83, 86, 86, 87, 88, 88, 91, 91, 95, 100, 101, 109, 109, 116, 155, 155, 162, 162, 167, 235, 275, 275, 277, 277, 279], "q = (1/2, 0, 1/2)": [48, 53, 56, 59, 59, 61, 62, 65, 69, 73, 73, 74, 76, 80, 87, 91, 98, 100, 108, 113, 115, 115, 117, 126, 131, 135, 138, 144, 165, 179, 233, 266, 280, 281, 350, 355], "q = (1/2, 1/2, 0)": [55, 56, 57, 58, 59, 59, 59, 62, 63, 64, 66, 67, 68, 69, 76, 90, 91, 96, 99, 107, 107, 112, 114, 127, 133, 134, 153, 154, 199, 204, 237, 263, 346, 346, 346, 347]}, "dispersion_cm-1": {"(ζ, 0, 0)": {"ζ = 0": [0, 0, 0, 39, 39, 55, 55, 56, 72, 83, 83, 85, 85, 85, 89, 89, 89, 91, 91, 91, 95, 103, 109, 109, 121, 155, 155, 162, 162, 166, 241, 276, 276, 278, 278, 280], "ζ = 1/2": [49, 52, 57, 59, 59, 61, 62, 65, 69, 73, 73, 74, 76, 81, 87, 91, 99, 99, 110, 112, 115, 115, 117, 125, 131, 136, 138, 144, 165, 179, 233, 266, 280, 281, 350, 355], "ζ = 1": [20, 20, 29, 30, 30, 33, 57, 57, 77, 82, 82, 83, 86, 86, 87, 88, 88, 91, 91, 95, 100, 101, 109, 109, 116, 155, 155, 162, 162, 167, 235, 275, 275, 277, 277, 279]}, "(ζ, ζ, 0)": {"ζ = 0": [0, 0, 0, 39, 39, 55, 55, 56, 72, 83, 83, 85, 85, 85, 89, 89, 89, 91, 91, 91, 95, 103, 109, 109, 121, 155, 155, 162, 162, 166, 241, 276, 276, 278, 278, 280], "ζ = 1/4": [42, 46, 46, 53, 55, 58, 66, 67, 67, 70, 75, 76, 80, 81, 82, 84, 88, 97, 100, 101, 107, 117, 122, 127, 131, 133, 139, 145, 178, 185, 232, 267, 315, 317, 322, 324], "ζ = 1/2": [55, 56, 57, 58, 59, 59, 59, 62, 63, 64, 66, 67, 68, 69, 76, 90, 91, 96, 99, 107, 107, 112, 114, 127, 133, 134, 153, 154, 199, 204, 237, 263, 346, 346, 346, 347]}, "(0, 0, ζ)": {"ζ = 0": [0, 0, 0, 39, 39, 55, 55, 56, 72, 83, 83, 85, 85, 85, 89, 89, 89, 91, 91, 91, 95, 103, 109, 109, 121, 155, 155, 162, 162, 166, 241, 276, 276, 278, 278, 280], "ζ = 1/2": [12, 12, 15, 35, 35, 46, 56, 56, 76, 82, 82, 85, 85, 85, 88, 88, 88, 91, 91, 94, 95, 103, 109, 109, 119, 155, 155, 162, 162, 166, 239, 276, 276, 278, 278, 280], "ζ = 1": [20, 20, 29, 30, 30, 33, 57, 57, 77, 82, 82, 83, 86, 86, 87, 88, 88, 91, 91, 95, 100, 101, 109, 109, 116, 155, 155, 162, 162, 167, 235, 275, 275, 277, 277, 279]}}, "density_of_states": {"bin_width_cm-1": 20, "percent_of_modes": [0, 2, 13, 21, 16, 12, 9, 5, 3, 2, 0, 3, 0, 3, 3, 2, 2, 3]}, "mean_frequency_cm-1": 127, "mean_frequency_by_element_cm-1": {"Sr": 108, "Bi": 68, "O": 285}, "debye_temperature_of_the_mean_frequency_K": 244, "widest_gap_cm-1": 26, "branch_groups": [{"branches": 30, "range_cm-1": [0, 204], "kinetic_energy_percent": {"Sr": 69, "Bi": 30}}, {"branches": 1, "range_cm-1": [230, 241], "kinetic_energy_percent": {"O": 74, "Sr": 25}}, {"branches": 5, "range_cm-1": [263, 355], "kinetic_energy_percent": {"O": 97}}], "zero_point_energy_meV_per_atom": 23.7, "vibrational_free_energy_meV_per_atom": {"50 K": 22, "100 K": 16, "200 K": -12, "298 K": -50, "600 K": -212, "1000 K": -486}, "vibrational_entropy_J_per_K_mol_atoms": {"50 K": 7.5, "100 K": 18.3, "200 K": 32.9, "298 K": 42.2, "600 K": 59.3, "1000 K": 71.9}, "isochoric_heat_capacity_J_per_K_mol_atoms": {"50 K": 12.1, "100 K": 18.8, "200 K": 22.8, "298 K": 23.9, "600 K": 24.7, "1000 K": 24.8}, "isochoric_specific_heat_at_298_K_J_per_g_K": 0.225, "mean_on_site_force_constant_N_per_m": {"Sr": 69, "Bi": 62, "O": 80}, "rms_displacement_along_one_axis_at_298_K_Å": {"Sr": 0.112, "Bi": 0.104, "O": 0.109}, "rms_displacement_along_one_axis_at_0_K_Å": {"Sr": 0.046, "Bi": 0.036, "O": 0.065}, "rms_displacement_by_axis_at_298_K_Å": {"Sr": {"c": 0.12, "perpendicular to c": 0.109}, "Bi": {"c": 0.103, "perpendicular to c": 0.104}, "O": {"c": 0.139, "perpendicular to c": 0.091}}}, "structure": {"cell": {"a": 5.038, "c": 28.02}, "sites": [["Sr", "2a", 0, 0, 0], ["Sr", "4e", 0, 0, 0.2003], ["Sr", "8g", 0, 0.5, 0.0941], ["Bi", "2b", 0, 0, 0.5], ["Bi", "4e", 0, 0, 0.3207], ["O", "4e", 0, 0, 0.09]], "relaxed_in": "r²SCAN+rVV10", "starting_structure": "a calculated one from the Alexandria database"}, "ground_state": {"method": "r²SCAN+rVV10", "program": "dft", "energy_above_hull_meV_per_atom": 54, "magnetic_order": "none"}, "notes_on_the_results": {"notes": ["The zone's boundary is listed only where a wave doubles the cell. The softest mode there has 52% of its kinetic energy on Bi and 46% on Sr, and moves the atoms mostly perpendicular to c."]}, "run_times": {"this_property": ["r²SCAN+rVV10 single point, 82 runs: from 13 s (12 atoms, 288 k-points) to 5.5 min (48 atoms, 72 k-points) on 16 vCPUs (AMD EPYC), summing to 3.8 h.", "phonopy, phonon spectrum and thermal properties from given force constants (12 atoms): 2 s on 4 vCPUs (AMD EPYC).", "phonopy, phonon density of states from given force constants (12 atoms): 2 s on 4 vCPUs (AMD EPYC).", "phonopy, phonon dispersion from given force constants (12 atoms): 1 s on 4 vCPUs (AMD EPYC).", "Together these used 60 vCPU-hours."]}}